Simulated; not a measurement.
{"formula": "V2O5", "space_group": "Pmmn", "property": "relaxed structure and ground state", "method": {"name": "vdW-DF-cx", "program": "VASP 6.6.1", "in_general": "The crystal is relaxed with density functional theory in VASP, a plane-wave PAW code, using vdW-DF-cx, a nonlocal van der Waals functional, with spin. DFT starts from a learned potential's guess (PET-MAD or PET-OMat) where that lies near the starting structure, and from the starting structure too where the guess goes far. A few collinear magnetic orders are tried wherever a moment survives, and the relaxation keeps the starting symmetry unless such an order lowers it. All this is at 0 K, for perfectly ordered crystals, without zero-point energy, spin–orbit coupling or a Hubbard U. VASP gives the energies, forces and stresses, and our own optimiser moves the atoms and the cell, with the stress corrected for the finite cutoff."}, "structure": {"origin_choice": 2, "cell": {"a": 3.542, "b": 11.572, "c": 4.339}, "sites": [["V", "4e", 0.25, 0.1017, 0.1118], ["O", "2a", 0.25, 0.25, 1.0052], ["O", "4e", 0.25, 0.104, 0.477], ["O", "4e", 0.25, 0.5687, 0.9963]], "relaxed_in": "vdW-DF-cx", "starting_structure": "a measured one from the Crystallography Open Database", "before_relaxation": {"space_group": "Pmmn", "origin_choice": 2, "cell": {"a": 3.564, "b": 11.512, "c": 4.368}, "sites": [["V", "4e", 0.25, 0.1012, 0.1083], ["O", "2a", 0.25, 0.25, 0.999], ["O", "4e", 0.25, 0.1043, 0.469], ["O", "4e", 0.25, 0.5689, 0.997]]}}, "values": {"volume_Å3_per_atom": 12.7, "density_g_per_cm3": 3.4, "formation_energy_eV_per_atom": -2.349, "band_gap_eV": 1.78, "least_direct_gap_eV": 2.05, "magnetic_order": "none"}, "measured": ["Measured at 292 K: a = 3.564 Å, b = 11.512 Å and c = 4.368 Å (Enjalbert and Galy, Acta Crystallographica C, 1986; COD 2020756). The relaxed volume is 0.8% smaller. In the measured cell, the relaxed fractional coordinates put every atom within 0.04 Å of its measured place."], "notes_on_the_results": {"notes": ["Relaxed V₂O₅: space group Pmmn, 14 atoms in the primitive cell, 12.70 Å³ per atom, 3.40 g/cm³", "Neighbours: V has 5 O (1 at 1.58 and 4 at 1.78 to 2.03 Å) [distorted VO₅ square pyramid]. O1 has 2 V at 1.78 Å (150° apart). O2 has 1 V at 1.58 Å. O3 has 3 V (2 at 1.87 and 1 at 2.03 Å). The shortest V–V distance is 3.10 Å.", "The strongest bonds, judged by their lengths, form layers, and the shortest contact between those is V–O at 2.75 Å. The longer bonds between the layers would make it count as three-dimensional if all were about 0.1 Å shorter, so calling it layered says little about how firmly the layers hold.", "Formation energy: −2.349 eV per atom, from bcc V (space group Im-3m) and O₂ molecules.", "Magnetism: no moments survive from a start with parallel spins.", "Band gap (vdW-DF-cx): 1.78 eV, indirect, from a point near k = (0.45, 0, 0.5) to Γ. The least direct gap is 2.05 eV, at the zone-boundary point k = (0, 0, 0.5). Here k is in the reciprocal axes of the conventional cell."]}, "run_times": {"this_calculation": ["VASP, vdW-DF-cx single point (14 atoms, 24 k-points, spin-polarised, light settings): 61 s on 16 vCPUs (AMD EPYC).", "The learned potential PET-OMat, finite-difference Hessian to precondition DFT's relaxation, 3 runs (14 atoms): 9 s each on 4 vCPUs (AMD EPYC), summing to 27 s.", "VASP, vdW-DF-cx relaxation, 3 runs (14 atoms): from 2.9 min (32 k-points, 3 steps) to 9.1 min (24 k-points, 10 steps) on 16 vCPUs (AMD EPYC), summing to 18 min.", "VASP, vdW-DF-cx single point with band energies (14 atoms, 48 k-points, bands at 109 k-points): 4.6 min on 16 vCPUs (AMD EPYC).", "Together these used 6.2 vCPU-hours."]}}